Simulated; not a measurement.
{"formula": "C18H32CdN6O8", "space_group": "C2", "property": "point defect", "of": {"defect": "Cl on O's site", "site": ["O", "4c", 0.0747, 0.2885, 0.3106]}, "method": {"name": "r²SCAN+rVV10 supercell at one k-point, searched from several starting structures in PBEsol, corrected for its size, and set against HSE06's band edges", "program": "VASP 6.6.1, with our DFT code for the band edges and the permittivity, and pydefect 0.10.1 for the correction"}, "notes": ["Charges from +1 to −1 were calculated, in a supercell of 130 atoms whose images lie 10.5 Å apart. There, at one mean-value k-point, away from Γ, VASP relaxed 13 defect structures with PBEsol, and then, with r²SCAN+rVV10, the best at each charge that the defect held. A relaxation stops, often at its first step in the second functional, once it is predicted to gain under 4 meV more in the first or 8 meV in the second, and that gain is counted. One that runs out of steps may have up to 50 meV left. The size correction (after Kumagai and Oba) uses a static permittivity of 3.1 to 3.9 by axis. Of three sites it is on the one that is lowest at a charge of +1, by 0.21 and 0.54 eV in PBEsol. Its other charges were started only there, and on another site its levels may differ. Of the four sites that O has, only three were calculated.", "The remaining notes are on the crystal's structure and ground state.", "The gap in r²SCAN+rVV10 is typically 20 to 30% too narrow, by our tests."], "caution": "Some of these results are doubtful; see the notes after them.", "structure": {"cell": {"a": 25.665, "b": 5.437, "c": 8.975, "beta": 107.25}, "sites": [["N", "4c", 0.045, 0, 0.9346], ["N", "4c", 0.1371, 0.5569, 0.5467], ["N", "4c", 0.154, 0.3014, 0.8255], ["H", "4c", 0.012, 0.1436, 0.6432], ["H", "4c", 0.0151, 0.8777, 0.8812], ["H", "4c", 0.0304, 0.8294, 0.6422], ["H", "4c", 0.0703, 0.0578, 0.5866], ["H", "4c", 0.0651, 0.9175, 0.0374], ["H", "4c", 0.0997, 0.854, 0.4088], ["H", "4c", 0.1123, 0.8956, 0.8612], ["H", "4c", 0.1278, 0.3761, 0.5488], ["H", "4c", 0.1485, 0.8117, 0.2111], ["H", "4c", 0.1674, 0.145, 0.7849], ["H", "4c", 0.1758, 0.6468, 0.9156], ["H", "4c", 0.1829, 0.5463, 0.307], ["H", "4c", 0.1952, 0.8384, 0.4007], ["H", "4c", 0.2334, 0.1347, 0.1544], ["H", "4c", 0.239, 0.9252, 0.0092], ["H", "4c", 0.2519, 0.3212, 0.7971], ["Cd", "2a", 0, 0.3339, 0], ["C", "4c", 0.0464, 0.0164, 0.6657], ["C", "4c", 0.0748, 0.5134, 0.2862], ["C", "4c", 0.0804, 0.0358, 0.8362], ["C", "4c", 0.1071, 0.2887, 0.8637], ["C", "4c", 0.1179, 0.6769, 0.3955], ["C", "4c", 0.1643, 0.7208, 0.3239], ["C", "4c", 0.1661, 0.6733, 0.6749], ["C", "4c", 0.1838, 0.5267, 0.8273], ["C", "4c", 0.2448, 0.4735, 0.8679], ["O", "4c", 0.0428, 0.6245, 0.1697], ["O", "4c", 0.0747, 0.2885, 0.3106], ["O", "4c", 0.0864, 0.4652, 0.9113], ["O", "4c", 0.1802, 0.8916, 0.6753]], "relaxed_in": "r²SCAN+rVV10", "starting_structure": "a measured one from the Crystallography Open Database"}, "values": {"host_band_gap_eV": 6.28, "stable_charges": [1, 0, -1], "transition_levels": [{"charges": "+1/0", "above_valence_band_eV": 3.06, "below_conduction_band_eV": 3.22}, {"charges": "0/-1", "above_valence_band_eV": 4.42, "below_conduction_band_eV": 1.86}], "formation_energy_with_fermi_level_at_valence_band_top_eV": {"+1": -0.17, "0": 2.89, "-1": 7.31}, "formation_energy_with_fermi_level_in_mid_gap_eV": 2.89, "growth_for_these_energies": {"chemical_potentials_from_elements_at_0_K_eV": {"Cl": -2.44, "O": -2.56}, "in_equilibrium_with": ["the phases into which the crystal would decompose, in its place", "elemental C", "solid Cd(OH)₂ from the Materials Project", "solid NH₃·H₂O", "solid CH₄ from the Materials Project", "solid H₂O from the Materials Project", "solid Cd(NH₃)₂Cl₂ from the Materials Project"]}, "unpaired_electrons": {"+1": 0, "0": 1, "-1": 0}, "capture_of_a_carrier": {"charge_before": 1, "captures": "electron", "zero_phonon_line_eV": 3.22, "relaxation_energy_eV": 1.25, "mean_phonon_energy_meV": 111, "huang_rhys_factor": null, "classical_barrier_to_nonradiative_capture_eV": 0.78, "emission_peak_if_radiative_eV": 1.97, "emission_width_at_300_K_eV": 0.89}}, "ground_state": {"method": "r²SCAN+rVV10", "program": "our DFT code", "energy_above_hull_meV_per_atom": 110, "magnetic_order": "none"}, "notes_on_the_results": {"notes": ["Aligned by the mean electrostatic potential, HSE06's valence-band top lies 0.74 eV below r²SCAN+rVV10's, and its conduction-band bottom 0.47 eV above r²SCAN+rVV10's, whose gap is 5.07 eV with the supercell's settings. Unless it is said below, a deep level stays put while those edges move, so its depth changes by that edge's shift.", "At a charge of +1, it has 1 C at 1.77 Å, where O had 1 C at 1.24 Å, and lies 1.0 Å off the site. At a charge of 0, with one unpaired electron and 82% of the atoms' spin on one C and one O, it has 1 C at 1.98 Å, where O had 1 C at 1.24 Å, and lies 0.9 Å off the site. At a charge of −1, it has 4 H at 2.49 to 2.92 Å, 1 Cd at 2.76 Å and 1 C at 2.97 Å, where O had 1 C at 1.24 Å, 1 H at 2.54 Å and 1 Cd at 2.89 Å, and lies 1.5 Å off the site, and one C atom has moved 0.8 Å away from the defect's site.", "By these energies the crystal can't form from H₂, N₂ and O₂ at 1000 K and 1 bar (−0.71 eV for H, −1.03 eV for N and −1.10 eV for O), so, of the growths that its competing phases allow, the one that needs the least of those gases is taken, whether or not it is the best. These energies put the crystal 110 meV per atom above its competing phases of other formulas, so it is taken as level with them, which narrows the chemical potentials' range or fixes them.", "At a charge of +1 the defect can capture an electron from the conduction-band bottom, which frees 3.22 eV. The atoms then move, by 4.3 amu^½ Å in mass-weighted distance, and give 1.25 eV to phonons, so the emission peaks at 1.97 eV. Of that relaxation, 0.23 eV is the correction for the cell's size, mostly for the ions' polarisation beyond it. The motion and its forces are only those within the cell. By the forces that set off that motion, the phonons' mean energy is 111 meV, and so the Huang–Rhys factor is 11. That makes the band 0.88 eV wide at half its height in the cold, and 0.89 eV at 300 K. The two states' parabolas cross 0.78 eV up, which is the classical barrier to capture without light. Any error in HSE06's gap passes into these energies. Stiff modes rule the phonons' mean energy, and far softer ones the atoms' motion, so that Huang–Rhys factor can't be trusted. The electron is taken from its band's edge, though by this method it first traps itself in this crystal, by 1.21 eV, which would lower the zero-phonon line by as much. In our tests in GaN, this method's emission peaks were 0.15 to 0.9 eV too low.", "With the Fermi level less than 0.17 eV above the valence-band top its energy is below zero, so it would form until it had pushed the Fermi level back. No growth is in equilibrium with so unstable a crystal. Its own atoms' chemical potentials are on average 0.11 eV higher than those that are used, and one element's may be many times that, which would shift the formation energies, but not the levels.", "Only the nearest neighbours are listed, so longer bonds may be left out. HSE06 often makes so wide a gap too narrow, by a few tenths of an eV or, in the widest, by over 2 eV, so levels may lie further from one edge or both than is given, and one just inside the true gap may be missed. The edges' error also passes into the formation energies of charged states, and of those with a shallow or localised carrier."], "on_the_method": {"known_error": "Twenty donors' levels were 0.15 eV from measured ones on average, but the seven deeper than 0.1 eV were 0.4 off and the worst 1.4; formation energies were 0.5 eV off for Schottky and Frenkel pairs, nearly all in halides, and a like calculation of neutral oxygen vacancies was 0.8 eV off."}}, "run_times": {"this_property": ["Our DFT code, r²SCAN single point, 2 runs (65 atoms): 12 s (15 k-points) and 27 s (80 k-points) on 16 vCPUs (AMD EPYC).", "Our DFT code, r²SCAN single point with band energies, 3 runs (65 atoms, 15 k-points): from 21 s (bands at 25 k-points) to 44 s (bands at 44 k-points) on 16 vCPUs (AMD EPYC), summing to 95 s.", "Our DFT code, HSE06 single point with band energies (65 atoms, 15 k-points, bands at 5 k-points): 6.6 min on 16 vCPUs (AMD EPYC).", "Our DFT code, r²SCAN single point with band energies (65 atoms, 36 k-points, bands at 4 k-points): 17 s on 16 vCPUs (AMD EPYC).", "Our DFT code, r²SCAN DFPT Γ-point phonons, permittivity and Born charges with their ground state (65 atoms, 15 k-points, further k-points of its own for the field's response): 3.5 min on 16 vCPUs (AMD EPYC).", "pydefect, finite-size charge corrections, 13 runs: 1 to 3 s each on 4 vCPUs, summing to 31 s.", "Its runs, timed or not, include those on the perfect crystal, and any on an element, but not those behind its hull of competing phases."]}}